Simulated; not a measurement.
{"formula": "CuTaO3", "space_group": "R-3", "property": "Seebeck coefficient against doping and temperature", "of": {"carriers": "electrons"}, "method": {"name": "Boltzmann equation at a constant relaxation time, on r²SCAN's bands with spin–orbit coupling", "program": "The DFT code and BoltzTraP2 26.3.1", "known_error": "In our only tests with gaps over 1 eV in r²SCAN, on three oxides and TiCoSb, whose gaps reach 2.2 eV, it fell short of all 14 measured coefficients, typically by a third."}, "notes": ["BoltzTraP2 interpolated the bands from 245 k-points that symmetry leaves distinct, and misses further points near the edges by about 1 meV.", "Each mass is that of one parabolic band with as many electrons and the same conductivity or Seebeck coefficient. Those are of the electrons alone, and count the undoped crystal's own among them.", "The values without an axis are for grains of all orientations side by side.", "While one sign of carrier conducts, the coefficient depends on how the relaxation time changes with energy, and not on its length. The second set of values has scattering in proportion to the density of states, which in doped crystals missed measurements by more, nearly always falling short, and sometimes had the wrong sign.", "Doping only moves the Fermi level in the static crystal's bands, which is crude at 10²¹ per cm³. Phonon drag and polarons are left out, and whether the crystal can be so doped or so heated isn't calculated.", "The remaining notes are on the crystal's structure and ground state.", "r²SCAN binds monovalent Cu in oxides too weakly against divalent Cu and the metal, by about 0.1 eV for each Cu atom in our test against measurement. So it makes Cu₂O unstable against CuO and Cu, though the real one is stable.", "r²SCAN puts Cu's and Ag's filled d levels too high, so such a compound's gap is typically 0.8 to 1.5 eV too narrow, and can close."], "caution": "Some of these results are doubtful; see the notes after them.", "values": {"net_doping_per_cm3": [1e+18, 1e+19, 1e+20, 1e+21], "seebeck_coefficient_microvolt_per_K": {"300 K": [-768, -570, -372, -178], "600 K": [-818, -620, -421, -221], "900 K": [-831, -645, -446, -247]}, "seebeck_coefficient_with_scattering_by_density_of_states_microvolt_per_K": {"300 K": [-726, -528, -332, -150], "600 K": [-797, -599, -401, -204], "900 K": [-827, -635, -437, -239]}, "seebeck_coefficient_by_axis_microvolt_per_K": {"a": {"300 K": [-768, -570, -372, -178], "600 K": [-817, -619, -420, -221], "900 K": [-830, -644, -445, -245]}, "c": {"300 K": [-767, -569, -371, -177], "600 K": [-820, -622, -423, -224], "900 K": [-834, -651, -452, -254]}}, "conductivity_over_relaxation_time_1e18_per_ohm_m_s": {"300 K": [0.012, 0.12, 1.1, 11], "600 K": [0.009, 0.09, 0.9, 8.6], "900 K": [0.0073, 0.071, 0.7, 6.7]}, "conductivity_over_relaxation_time_by_axis_1e18_per_ohm_m_s": {"a": {"300 K": [0.015, 0.15, 1.4, 14], "600 K": [0.011, 0.11, 1.1, 11], "900 K": [0.0092, 0.089, 0.88, 8.4]}, "c": {"300 K": [0.0056, 0.055, 0.55, 5.3], "600 K": [0.0043, 0.043, 0.43, 4.1], "900 K": [0.0036, 0.035, 0.35, 3.3]}}, "undoped_seebeck_coefficient_microvolt_per_K": {"900 K": -708}, "undoped_seebeck_coefficient_with_scattering_by_density_of_states_microvolt_per_K": {"900 K": -867}, "undoped_seebeck_coefficient_by_axis_microvolt_per_K": {"a": {"900 K": -718}, "c": {"900 K": -660}}, "undoped_conductivity_over_relaxation_time_1e18_per_ohm_m_s": {"900 K": 0.0015}, "undoped_conductivity_over_relaxation_time_by_axis_1e18_per_ohm_m_s": {"a": {"900 K": 0.0018}, "c": {"900 K": 0.00074}}, "undoped_carriers_of_each_sign_per_cm3": {"900 K": 1.8e+17}, "fermi_level_above_the_conduction_band_bottom_eV": {"300 K": [-0.17, -0.11, -0.05, 0.02], "600 K": [-0.39, -0.27, -0.15, -0.03], "900 K": [-0.63, -0.45, -0.27, -0.09]}, "conductivity_mass_in_electron_masses": {"300 K": [2.4, 2.4, 2.5, 2.5], "600 K": [3.1, 3.1, 3.1, 3.3], "900 K": [4.0, 4.0, 4.0, 4.2]}, "seebeck_mass_in_electron_masses": {"300 K": [8.4, 8.4, 8.3, 7.9], "600 K": [6.2, 6.2, 6.1, 5.8], "900 K": [5.0, 5.0, 5.0, 4.7]}, "highest_power_factor_over_relaxation_time_1e10_W_per_m_K2_s": {"300 K": 35, "600 K": 42, "900 K": 41}, "doping_at_that_power_factor_per_cm3": {"300 K": 1e+21, "600 K": 1e+21, "900 K": 1e+21}, "seebeck_coefficient_at_that_power_factor_microvolt_per_K": {"300 K": -178, "600 K": -221, "900 K": -247}, "gap_of_these_bands_eV": 1.63}, "structure": {"cell": {"a": 5.281, "c": 14.358}, "sites": [["Cu", "6c", 0, 0, 0.12], ["Ta", "6c", 0, 0, 0.3475], ["O", "18f", 0.012, 0.3749, 0.9242]], "relaxed_in": "r²SCAN", "starting_structure": "a calculated one from the Open Quantum Materials Database"}, "ground_state": {"method": "r²SCAN", "program": "dft", "energy_above_hull_meV_per_atom": 146, "magnetic_order": "none"}, "notes_on_the_results": {"notes": ["The undoped crystal's own electrons and holes change the coefficient by 10 μV/K or more up to 10¹⁸ per cm³ at 900 K, and the second set's often at heavier doping and lower temperature too. Those values hang on the gap, and on giving electrons and holes the same relaxation time. r²SCAN usually makes a gap too narrow. HSE06 gives these bands a gap of 2.93 eV.", "The bands have a gap of 1.63 eV, against a gap of 1.67 eV without spin–orbit coupling.", "Within 0.3 eV of their bottom, the conduction bands have minima at a point near k = (0.06, 0.42, 0.32) (6 valleys), at the zone-boundary point k = (0, 0, 1.5) (one valley, 0.11 eV higher) and at the zone-boundary point k = (0.5, 0, 0.5) (3 valleys, 0.20 eV higher). Here k is in the reciprocal axes of the conventional cell. Valleys with a barrier of under 15 meV between them count as one.", "The undoped values hang on the gap, and the coefficient above all on the assumption that electrons and holes have the same relaxation time. At 900 K the coefficient can be tens of μV/K off, since the sums count no state over 18 kT from the Fermi level. At 300 and 600 K the gap is too wide for the sums to give them.", "The highest power factor is sought among the dopings of 10¹⁷ to 10²¹ per cm³ that give the coefficient the carriers' own sign, and leave the Fermi level within 0.5 eV of the gap. At 300, 600 and 900 K it is still rising at one of those limits.", "The remaining notes are on the crystal's structure and ground state.", "Another structure of this formula, one from the Materials Project in space group C2/m, lies 104 meV per atom below the crystal."]}, "run_times": {"this_property": ["r²SCAN+SOC single point with band energies, 2 runs (10 atoms, 98 k-points): 11 s (bands at 60 k-points) and 73 s (bands at 221 k-points) on 16 vCPUs (Intel Xeon).", "BoltzTraP2, band interpolation and Boltzmann transport (10 atoms, 16 bands, 245 irreducible k-points): 9 s on 4 vCPUs (Intel Xeon).", "BoltzTraP2, band interpolation and search for valleys (10 atoms, 16 bands, 245 irreducible k-points): 2 s on 4 vCPUs (Intel Xeon).", "Together these used 23 vCPU-minutes."]}}